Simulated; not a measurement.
{"material": "amorphous Ge₁₃Se₇₃Te₁₄", "family": "selector and phase-change alloys", "design": {"base": "Se", "second": "Te", "second_percent": 14, "third": "Ge", "third_percent": 13, "fourth": null, "fourth_percent": 0}, "nominal_atomic_percent": {"Ge": 13.0, "Se": 73.0, "Te": 14.0}, "method": "A learned potential (a NEP) cooled 6 melts of about 100 atoms (starting temperature 1200 K) at 0.7 K/ps, under 0.3 GPa, and another, PET-MAD, annealed them. r²SCAN+rVV10 then relaxed each glass's atoms and volume at 0 K. The melts were cooled under a load, which was chosen to bring six trial glasses near their measured densities. So fast a quench leaves more disorder than a real glass has, and the composition may really crystallise or unmix. The cells were relaxed in r²SCAN+rVV10 at one k-point, without spin, first by VASP and then more tightly by our DFT code, which moved a cell's atoms by up to 1.29 Å. The density, the neighbours, the spectrum and HSE06's levels are our DFT code's, of the cells as it left them. The moduli, the formation energy and any dielectric constant are VASP's, of the cells as VASP had left them. A cell counts as relaxed if no force is over 0.15 eV/Å. A learned potential proposes how the ions follow a strain or a field, and directions in which it slides are pinned. That can leave one cell's modulus a fifth too high. The moduli are Voigt's averages, an upper bound. Neighbours are counted within 0.4 Å of the sum of their covalent radii but not across four-membered rings, and their means are over the atoms. The mean bond length averages each kind of bond's median. The formation energy is from the elements' crystals and molecules, whose runs had their own cutoff and k-meshes, with no correction. The electrons' responses are plain r²SCAN's. The spectrum is our DFT code's, of independent electrons on a 2×2×2 mesh, with the empty bands raised by HSE06's shift. Tauc's line is fitted where α is 100,000 to 400,000 per cm. The index is at 1550 nm, from that spectrum alone. The index leaves out the defects' absorption, below the Tauc gap or under 0.25 eV in r²SCAN. From that cut up to the foot of the range of Tauc's fit, or to 0.2 eV above the cut if that is higher, ε₂ is capped by a curve of Tauc's form, (1 − cut/E)², which is scaled to meet the spectrum there, so that ε₂ falls to zero with no step. That shape is a choice. The index's standard error holds the cut and the cap still. A nearly gapless cell's index can be a fifth from the others'. In plain r²SCAN the mean gap of the cells is 0.90 eV at Γ, but 0.82 eV on the spectrum's mesh, so a gap at Γ can overstate a cell's band gap.", "check_against_measurements": {"summary": "Against measurements on chalcogenide films and glasses, this method's mean error, and its root-mean-square error in a change, were: density 3% low and 4% (32 cases, and 1 with no value); Young's modulus 14% low and 20% (32 cases); index 7% high and 11% (18 cases); dielectric constant κ 4% high and 24% (8 cases, and 2 with no value); Tauc gap 22% low and 29% (27 cases). Over amorphous materials of all sorts, they were 1% high and 2% for 50 bond lengths, and 1% high and 13% for 53 coordination numbers. Between like materials the Tauc gap did no better than predicting no change. There were too few cases to judge dielectric constant κ. No formation energy or thermal conductivity was compared. The check didn't have the cap on the spectrum, or our DFT code's relaxation, spectra and levels, so the errors with those are untested.", "properties": {"density": {"bar": "met", "least_change_taken_as_resolved": "10%"}, "Young's modulus": {"bar": "missed, with an error in a change of 20%, against a bar of 13% and 44% for predicting no change", "least_change_taken_as_resolved": "22%"}, "refractive index": {"bar": "missed, with an error in a change of 11%, against a bar of 3.5% and 22% for predicting no change", "least_change_taken_as_resolved": "13%"}, "mean bond length": {"bar": "missed, with an error in a change of 2.7% among films, against a bar of 2% and 22% for predicting no change", "least_change_taken_as_resolved": "4%"}, "mean coordination number": {"bar": "missed, with an error in a change of 13% (15% among films), against a bar of 10% and 69% for predicting no change", "least_change_taken_as_resolved": "17%"}}, "failed": {"Tauc gap, between like materials": "an error in a change of 29%, against a bar of 9% and 24% for predicting no change"}}, "density_g_per_cm3": {"mean": 4.438, "standard_error": 0.015, "cells": 6}, "youngs_modulus_gpa": null, "refractive_index": {"mean": 2.809, "standard_error": 0.014, "cells": 6}, "static_dielectric_constant": {"mean": 11.587, "standard_error": 0.537, "cells": 3}, "tauc_gap_ev": {"mean": 1.28, "standard_error": 0.035, "cells": 6}, "mean_coordination": {"mean": 2.283, "standard_error": 0.006, "cells": 6}, "mean_bond_length_angstrom": {"mean": 2.427, "standard_error": 0.002, "cells": 6}, "formation_energy_ev_per_atom": {"mean": -0.023, "standard_error": 0.001, "cells": 6}, "reuss_lower_bound_on_youngs_modulus_gpa": null, "neighbours": {"Ge": {"Se": {"number": 3.936, "median_distance_angstrom": 2.384}, "Te": {"number": 0.064, "median_distance_angstrom": 2.616}}, "Se": {"Ge": {"number": 0.701, "median_distance_angstrom": 2.384}, "Se": {"number": 0.941, "median_distance_angstrom": 2.36}, "Te": {"number": 0.349, "median_distance_angstrom": 2.565}}, "Te": {"Ge": {"number": 0.06, "median_distance_angstrom": 2.616}, "Se": {"number": 1.821, "median_distance_angstrom": 2.565}, "Te": {"number": 0.333, "median_distance_angstrom": 2.779}}}, "spectrum": {"note": "Near and below the gap it includes the defect states that so fast a quench leaves. There one cell's transition can dominate, and so coarse a mesh can exaggerate it.", "photon_energy_ev": [0.3, 0.8, 1.3, 1.8, 2.3, 2.8, 3.3, 3.8, 4.3], "epsilon_2": [0.0, 0.0, 0.407, 2.394, 4.966, 7.275, 8.449, 8.253, 7.025]}, "each_cells_hse06_gap_between_levels_at_gamma_ev": [1.235, 1.16, 1.444, 1.428, 1.557, 1.018], "hse06_shift_of_the_spectrum_ev": 0.49, "each_cells_refractive_index": [2.795, 2.842, 2.784, 2.8, 2.774, 2.858], "notes_on_the_results": {"why_null": "Values of youngs_modulus_gpa and reuss_lower_bound_on_youngs_modulus_gpa that aren't known to be sound are left out.", "remarks": ["Cell 1 gave no response to a field. As VASP had left it, its gap in r²SCAN is under 0.25 eV, which is too narrow for a finite field.", "HSE06's highest filled and lowest empty levels at Γ may be a defect's.", "HSE06's shift is how much further apart it puts the six levels on each side of the gap, on average, than r²SCAN does.", "Tauc's line is fitted to the cells' mean r²SCAN spectrum of independent electrons, raised by HSE06's shift, where α is 100,000 to 400,000 cm⁻¹.", "The cells that have a spectrum have a mean density of 4.438 g/cm³.", "The index depends on the place and the shape of its cut. With a linear ramp from 0.2 eV below the cut to 0.2 eV above it, in place of the cap, it would be 2.827."]}, "run_times": ["melt and quench on a learned NEP in LAMMPS, and an anneal on PET-MAD-S 1.6, 6 runs (100 atoms): 1,219 to 1,499 s each on 4 vCPUs (AMD EPYC).", "r²SCAN+rVV10 relaxation in our DFT code, 6 runs (100 atoms): 170 to 702 s each on 8 vCPUs (Intel Xeon).", "r²SCAN optical spectrum and HSE06 levels in our DFT code, 6 runs (100 atoms): 130 to 352 s each on 16 vCPUs (AMD EPYC, Intel Xeon)."]}